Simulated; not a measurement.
{"formula": "MgO", "space_group": "Fm-3m", "property": "a dopant's or impurity's charge states, levels and formation energy", "of": {"defect": "Sn on Mg's site"}, "series": ["Guests on Mg's site in MgO (Fm-3m)", "Sn on Mg's site in different crystals"], "results": {"r²SCAN": {"method": {"name": "r²SCAN supercell at one k-point, searched from several starting structures in PBEsol, corrected for its size, and set against HSE06's band edges, with the energies of the states that are stable or nearly so from a larger supercell of 160 atoms", "program": "VASP 6.6.1 for the supercells and the alignment of the band edges, and our DFT code for the host's permittivities, gap in HSE06 and competing phases, with our own scripts for the search, the relaxations and the size correction", "known_error": "As it's run here, against 16 measured levels of s and p elements on a site (12 in Si or Ge), this method was 0.09 eV off on average, or 7% of the gap (34% at worst), where guessing mid-gap is 31% off. That passed our mark. It gave no value for 2 more. The tests of the method as it's run here weren't blind: the calculation, and our rules for which values count, were refined after results on those cases had been seen, though nothing was fitted to them. Formation energies were checked only for 8 interstitial 3d metals in Si, and were 0.43 eV (16%) from measured ones on average, and mostly too low.", "formation_energies": "They are VASP's, all lowered by 0.20 eV, which is our DFT code's difference from it on single points at a charge of +2, each with its own elements. That is because VASP's PAW files here are lighter. At a charge of 0 the shifted energy still lies about 0.13 eV below our DFT code's."}, "values": {"host_band_gap_in_HSE06_eV": 6.54, "stable_charges": [2, 0], "further_charges_may_be_stable": true, "transition_levels": [{"charges": "+2/0", "above_valence_band_eV": 4.46, "below_conduction_band_eV": 2.08}], "formation_energy_with_fermi_level_at_valence_band_top_eV": {"+2": -4.91, "+1": -0.36, "0": 4.01}, "formation_energy_with_fermi_level_in_mid_gap_eV": 1.62, "growth_for_these_energies": {"favours_the_defect": "most", "chemical_potentials_from_elements_at_0_K_eV": {"Sn": 0.0, "Mg": -3.1}, "in_equilibrium_with": ["elemental Sn", "solid Mg₂SnO₄ from Alexandria"]}}, "bader_charges": {"method": "Bader's partition of r²SCAN's density in our DFT code, on VASP's structures and spins, in units of e. They are usually much smaller than formal charges.", "by_the_cell's_charge": {"+2": {"guest": 2.5, "atom_that_it_replaces": 1.74, "nearest_neighbours": [{"element": "O", "count": 6, "mean_charge": -1.6, "in_the_perfect_crystal": -1.74}]}, "0": {"guest": 1.35, "atom_that_it_replaces": 1.74, "nearest_neighbours": [{"element": "O", "count": 6, "mean_charge": -1.67, "in_the_perfect_crystal": -1.74}]}}}, "second_code": {"method": "Our DFT code repeated the stable states in r²SCAN as single points on VASP's structures and spins, with its own PAW files and its own energies of the elements. It then searched each for a lower electronic state, with the spin free and the atoms held. The structures, the band edges, any change in a larger supercell and any hydrogen-like estimate are taken from the first calculation, so those aren't checked.", "levels_above_valence_band": {"(+2/0)": {"VASP_eV": 4.46, "dft_eV": 4.53, "difference_as_percent_of_the_gap": 1.0}}, "formation_energy_from_the_elements_in_mid_gap": {"VASP_eV": 4.92, "dft_eV": 4.73, "difference_as_percent": -4.0}, "search_by_charge": {"+2": "It found no state more than 0.05 eV lower.", "0": "It found no state more than 0.05 eV lower."}}, "g0w0": {"method": "Our DFT code ran G₀W₀ from r²SCAN, without spin–orbit coupling, on the host's own cell, with a k-mesh of 5×5×5, and on the defect's closed shells, with the supercell's 78 sites and one k-point. A closed shell's quasiparticle gives the level with the atoms held, and our own code corrects that for the cell's size, taking its charge as a point. VASP's energy of the relaxation that follows is added where an electron leaves, and subtracted where one arrives. A level that takes several electrons at once is the mean of its steps. These levels weren't converged in the cell's size or checked against measurements, and a d or f level can depend strongly on the functional from which G₀W₀ starts.", "host's_gap_eV": 8.15, "levels": {"(+2/0)": {"r²SCAN's_level_as_percent_of_HSE06's_gap": 68, "G₀W₀'s_level_above_its_valence_band_eV": 5.2, "as_percent_of_its_gap": 64, "steps": [{"from_charge": 2, "to_charge": 1, "G₀W₀'s_level_with_the_atoms_held_eV": 6.67, "r²SCAN's_relaxation_energy_eV": 1.37, "change_in_a_larger_supercell_eV": 0.05}, {"from_charge": 0, "to_charge": 1, "G₀W₀'s_level_with_the_atoms_held_eV": 3.82, "r²SCAN's_relaxation_energy_eV": 1.21, "change_in_a_larger_supercell_eV": 0.01}]}}}}, "HSE06": {"method": {"name": "HSE06 supercell at one k-point, with the atoms relaxed from where r²SCAN left them after a search in PBEsol, and corrected for its size, with r²SCAN's changes of energy in a larger supercell of 160 atoms", "program": "Our DFT code, after the semilocal runs in VASP 6.6.1, with our own scripts for the search, the relaxations and the size correction", "known_error": "As it's run here, against 18 measured levels of s and p elements on a site (13 in Si or Ge), this method was 0.08 eV off on average, or 9% of the gap (36% at worst), and mostly too high, where guessing mid-gap is 32% off. That passed our mark. The tests of the method as it's run here weren't blind: the calculation, and our rules for which values count, were refined after results on those cases had been seen, though nothing was fitted to them."}, "values": {"host_band_gap_eV": 6.54, "stable_charges": [2, 0], "further_charges_may_be_stable": true, "transition_levels": [{"charges": "+2/0", "above_valence_band_eV": 4.47, "below_conduction_band_eV": 2.07}]}}, "DD-RSH-CAM": {"method": {"name": "DD-RSH-CAM supercell at one k-point, with the atoms relaxed from where r²SCAN left them after a search in PBEsol, and corrected for its size, with r²SCAN's changes of energy in a larger supercell of 160 atoms", "program": "Our DFT code, after the semilocal runs in VASP 6.6.1, with our own scripts for the search, the relaxations and the size correction", "known_error": "As it's run here, against 16 measured levels of s and p elements on a site (13 in Si or Ge), this method was 0.10 eV off on average, or 10% of the gap (42% at worst), and mostly too high, where guessing mid-gap is 31% off. That passed our mark. It gave no value for 2 more. The tests of the method as it's run here weren't blind: the calculation, and our rules for which values count, were refined after results on those cases had been seen, though nothing was fitted to them."}, "values": {"host_band_gap_eV": 8.53, "stable_charges": [2, 0], "further_charges_may_be_stable": true, "transition_levels": [{"charges": "+2/0", "above_valence_band_eV": 6.06, "below_conduction_band_eV": 2.47}]}}}, "formation_energy_from_the_elements_in_mid_gap": {"about": "The guest comes from its element at 0 K, and any atom that it replaces returns to its own, so no compound limits their chemical potentials. The Fermi level is in the middle of HSE06's gap, and each method has its own lowest charge there. The elements have r²SCAN's structures and magnetic orders in each method, but for weak moments and moves worth under 0.05 eV, and any change that r²SCAN found in a larger supercell is added in each. Unless it's noted otherwise, the r²SCAN and rev-vdW-DF2 values are VASP's, shifted by our DFT code's difference from it on single points in r²SCAN. The HSE06 value comes from the same code and supercells as its levels, with no dispersion forces. The rev-vdW-DF2 value comes from single points in VASP on r²SCAN's structures and spins, at each charge within 0.5 eV of the lowest in r²SCAN. HSE06's and rev-vdW-DF2's formation energies haven't been checked against measurements.", "r²SCAN": {"program": "VASP, shifted towards our DFT code", "charge": 2, "energy_eV": 4.73}, "HSE06": {"program": "our DFT code", "charge": 2, "energy_eV": 4.77, "by_charge_with_fermi_level_at_valence_band_top_eV": {"+2": -1.77, "0": 7.16}}, "rev-vdW-DF2": {"program": "VASP, shifted towards our DFT code", "charge": 2, "energy_eV": 4.83}, "agreement": {"on_the_sign": "they agree", "spread_eV": 0.1, "spread_as_percent_of_the_mean_size": 2}}, "explaining_quantities": {"about": "These are for the first supercell, and the charges that came out stable, except those whose energy is only an estimate. Each functional relaxes from the last one's structure, and stops once it's predicted to gain under 8 meV more (16 in r²SCAN, after its first step), so distances may be a few hundredths of an Å off its own minimum, or still the last one's. One k-point can split bonds that should be equal, by as much as 6% for a soft centre in a narrow gap, and so a splitting of that size doesn't show a real distortion. A guest's move off its site may be false too. Orbitals are Kohn–Sham ones at the supercell's one k-point, which misses the band edges, and count from that functional's own valence-band top with no correction for the cell's charge, so they aren't transition levels. The nearest atoms needn't all be bonded.", "host_band_edges_on_r²SCAN's_structure_with_the_mean_potentials_aligned": {"r²SCAN": {"valence_band_top_eV": 0.0, "conduction_band_bottom_eV": 5.66}, "HSE06": {"valence_band_top_eV": -0.84, "conduction_band_bottom_eV": 5.7}}, "host_static_permittivity_in_r²SCAN_principal_values": [9.8, 9.8, 9.8], "r²SCAN": {"moments_and_shares": "within VASP's atomic spheres", "nearest_atoms_of_the_replaced_atom_Å": {"O": [2.1, 2.1, 2.1, 2.1, 2.1, 2.1]}, "by_charge": {"+2": {"no_atom_moved_in_this_functional": true, "nearest_atoms_Å": {"O": [2.07, 2.07, 2.07, 2.07, 2.07, 2.08]}, "guest_off_its_site_Å": 0.01, "largest_move_of_a_host_atom_Å": 0.08, "the_cell's_moment_μB": 0, "highest_filled_orbital": {"eV": -0.31, "percent_on_the_guest": 0}, "lowest_empty_orbital": {"eV": 4.89, "percent_on_the_guest": 36}}, "0": {"no_atom_moved_in_this_functional": true, "nearest_atoms_Å": {"O": [2.29, 2.29, 2.29, 2.29, 2.29, 2.29]}, "guest_off_its_site_Å": 0.0, "largest_move_of_a_host_atom_Å": 0.19, "the_cell's_moment_μB": 0, "highest_filled_orbital": {"eV": 3.36, "percent_on_the_guest": 38}, "lowest_empty_orbital": {"eV": 6.49, "percent_on_the_guest": 11}}}}, "HSE06": {"moments_and_shares": "Hirshfeld's and Voronoi's, in our DFT code", "nearest_atoms_of_the_replaced_atom_Å": {"O": [2.1, 2.1, 2.1, 2.1, 2.1, 2.1]}, "by_charge": {"+2": {"nearest_atoms_Å": {"O": [2.05, 2.06, 2.06, 2.06, 2.06, 2.06]}, "guest_off_its_site_Å": 0.01, "largest_move_of_a_host_atom_Å": 0.08, "the_cell's_moment_μB": 0, "highest_filled_orbital": {"eV": -0.32, "percent_on_the_guest": 0}, "lowest_empty_orbital": {"eV": 6.15, "percent_on_the_guest": 21}}, "0": {"no_atom_moved_in_this_functional": true, "nearest_atoms_Å": {"O": [2.29, 2.29, 2.29, 2.29, 2.29, 2.29]}, "guest_off_its_site_Å": 0.0, "largest_move_of_a_host_atom_Å": 0.19, "the_cell's_moment_μB": 0, "highest_filled_orbital": {"eV": 3.66, "percent_on_the_guest": 32}, "lowest_empty_orbital": {"eV": 7.4, "percent_on_the_guest": 6}}}}, "DD-RSH-CAM": {"moments_and_shares": "Hirshfeld's and Voronoi's, in our DFT code", "nearest_atoms_of_the_replaced_atom_Å": {"O": [2.1, 2.1, 2.1, 2.1, 2.1, 2.1]}, "by_charge": {"+2": {"nearest_atoms_Å": {"O": [2.04, 2.05, 2.05, 2.05, 2.05, 2.05]}, "guest_off_its_site_Å": 0.01, "largest_move_of_a_host_atom_Å": 0.08, "the_cell's_moment_μB": 0, "highest_filled_orbital": {"eV": -0.33, "percent_on_the_guest": 0}, "lowest_empty_orbital": {"eV": 8.45, "percent_on_the_guest": 16}}, "0": {"nearest_atoms_Å": {"O": [2.29, 2.29, 2.29, 2.29, 2.29, 2.3]}, "guest_off_its_site_Å": 0.0, "largest_move_of_a_host_atom_Å": 0.19, "the_cell's_moment_μB": 0, "highest_filled_orbital": {"eV": 4.27, "percent_on_the_guest": 34}, "lowest_empty_orbital": {"eV": 9.45, "percent_on_the_guest": 6}}}}}, "structure": {"host": {"relaxed_in": "r²SCAN", "relaxed_by": "our DFT code", "cell": {"a": 4.204}, "sites": [["Mg", "4a", 0, 0, 0], ["O", "4b", 0.5, 0.5, 0.5]], "starting_structure": "a measured one from the Crystallography Open Database"}, "defect_in_r²SCAN": {"supercell_vectors_Å": [[-6.306, 4.204, 6.306], [-6.306, -6.306, 4.204], [6.306, 4.204, 6.306]], "the_16_nearest_atoms_from_the_guest_by_charge_Å": {"+2": [["O", 0.0, 0.0, 2.07], ["O", 0.0, -2.07, -0.01], ["O", 0.0, 2.07, -0.01], ["O", 2.07, 0.0, -0.01], ["O", -2.07, 0.0, -0.01], ["O", 0.0, 0.0, -2.08], ["Mg", 0.0, -2.16, 2.15], ["Mg", 0.0, 2.15, 2.15], ["Mg", -2.16, 0.0, 2.15], ["Mg", 2.16, 0.0, 2.15], ["Mg", 2.16, -2.16, 0.0], ["Mg", -2.16, -2.16, 0.0], ["Mg", 2.16, 2.16, -0.01], ["Mg", -2.16, 2.16, -0.01], ["Mg", 0.0, 2.16, -2.16], ["Mg", 0.0, -2.15, -2.17]], "0": [["O", 0.0, -2.29, 0.0], ["O", 0.0, 0.0, -2.29], ["O", 0.0, 0.0, 2.29], ["O", 0.0, 2.29, 0.0], ["O", -2.29, 0.0, 0.0], ["O", 2.29, 0.0, 0.0], ["Mg", 0.0, 2.13, 2.13], ["Mg", 0.0, 2.13, -2.13], ["Mg", 0.0, -2.13, -2.13], ["Mg", 0.0, -2.13, 2.13], ["Mg", 2.14, 0.0, 2.13], ["Mg", 2.14, 2.13, 0.0], ["Mg", 2.14, -2.13, 0.0], ["Mg", -2.14, 0.0, -2.13], ["Mg", -2.14, 2.14, 0.0], ["Mg", -2.14, -2.13, 0.0]]}}}, "notes": {"on all the methods": ["Charges from +2 to 0 were calculated, in a supercell of 78 atoms whose images lie 9.9 Å apart. There, at one mean-value k-point, away from Γ, VASP relaxed 22 defect structures with PBEsol, and then, with r²SCAN, the best at each charge that the defect held. A relaxation stops, often at its first step in the second functional, once it is predicted to gain under 4 meV more in the first or 8 meV in the second (16 after its first step), and that gain is counted. One that runs out of steps may have up to 50 meV left. The size correction (after Kumagai and Oba) uses a static permittivity of 9.8. Of the structures in PBEsol, 12 began from random distortions, at charges of +2, +1 and 0. Where PBEsol left other forms near the best there, the lowest few were relaxed in r²SCAN too. That stage found no clearly lower state that is counted.", "No run was made at a negative charge, since the search stops where PBEsol shows no level of the defect's own for more electrons, so such a state isn't ruled out.", "Only the nearest neighbours are listed, so longer bonds may be left out.", "Every value leaves out spin–orbit coupling, which in r²SCAN hardly changes the host's gap.", "The host was relaxed with its symmetry kept. On a coarser k-mesh that both codes took, VASP's gap with the supercell's PAW files differs from our DFT code's in HSE06 by −0.033 eV (−0.5%), and in DD-RSH-CAM by −0.105 eV (−1.2%). The conduction-band bottom is set by our DFT code's gap, so depths below it from VASP's cells would change by as much against VASP's own.", "DD-RSH-CAM's share of exact exchange comes from the electronic permittivity in r²SCAN, and wasn't made self-consistent. Fitted to the screening in the random-phase approximation on r²SCAN's bands, its inverse range is 1.47 Å⁻¹.", "The search can still miss a lower structure. In 91 settled defects of a random sample, twelve further random starting structures at each charge that they held lowered the least energy at some Fermi level by over 0.1 eV in 11, in r²SCAN's first supercell. The median of those falls was 0.4 eV (17% of the gap), and the largest 1.9 eV. Counting unstable charges too, 27 of 424 states fell by over 0.1 eV. This record's values include no such further random structures.", "To scale any error here, 0.1 eV is 1.5% of this crystal's gap in HSE06. The tests and other runs of ours that the methods' notes cite mostly used earlier builds of the programs."], "on r²SCAN": ["Aligned by the mean electrostatic potential, HSE06's valence-band top lies 0.84 eV below r²SCAN's, and its conduction-band bottom 0.04 eV above r²SCAN's, whose gap is 5.66 eV with the supercell's settings. Unless it is said below, a deep level stays put while those edges move, so its depth changes by that edge's shift.", "With r²SCAN, VASP also relaxed the states that are stable or nearly so in a larger supercell, of 160 atoms whose images lie 12.6 Å apart, and corrected them likewise. That changed their energies by −0.10 eV at +2, −0.05 eV at +1 and −0.04 eV at 0. The results include those changes, while the structures and the relaxation that follows a capture are the first cell's. Any other charge takes the change of the nearest one that was repeated. Counting from the valence-band top, the first cell alone gave (+2/0) at 4.43 eV.", "The level (+2/0) takes more than one electron at once, but there the charge +1 lies 0.10 eV higher, so near that a negative U isn't shown.", "At a charge of +2, it has 6 O at 2.07 Å, where Mg had 6 O at 2.10 Å. At a charge of 0, it has 6 O at 2.29 Å, where Mg had 6 O at 2.10 Å.", "Of that relaxation, 0.49 eV is the correction for the cell's size, mostly for the ions' polarisation beyond it. The motion and its forces are only those within the cell. By the forces that set off that motion, the phonons' mean energy is 76 meV, and so the Huang–Rhys factor is 16. That makes the band 0.71 eV wide at half its height in the cold, and 0.75 eV at 300 K. The two states' parabolas cross 2.1 eV up, which is the classical barrier to capture without light. Any error in HSE06's gap passes into these energies. That isn't among the levels above, since the state at a charge of +1 misses being stable by 0.10 eV where it comes nearest. In that state, with one unpaired electron and 36% of the atoms' spin on one Sn, it has 6 O at 2.19 Å, where Mg had 6 O at 2.10 Å. Stiff modes rule the phonons' mean energy, so the Huang–Rhys factor is a lower bound. The hole is taken from its band's edge, though by this method it first traps itself in this crystal, by 0.33 eV, which would lower the zero-phonon line by as much. In our tests of an earlier version of this method in GaN, emission peaks were 0.15 to 0.9 eV too low, or 4 to 26% of its gap.", "O₂ is taken as no richer than at 1000 K and 1 bar, and all else is at 0 K. With the Fermi level less than 2.46 eV above the valence-band top its energy is below zero, so it would form until it had pushed the Fermi level back.", "The size correction reaches 1.5 eV in the first supercell, so the energy at a charge of +2 is less sure. HSE06 often makes so wide a gap too narrow, by a few tenths of an eV or, in the widest, by over 2 eV, so levels may lie further from one edge or both than is given, and one just inside the true gap may be missed. The edges' error also passes into the formation energies of charged states, and of those with a shallow or localised carrier.", "The chemical potentials rest on energies at 0 K in r²SCAN, by our DFT code, of the elements, the host and any competing phases, each relaxed within its symmetry and searched for lower magnetic states in small cells. Those phases were picked from lists of known and predicted crystals by earlier calculations and learned potentials' estimates, so one may have been missed. Unmeasured cells that seem to be only the host with a little of the guest weren't counted.", "The potentials depend on a compound of which our lists have no measured structure. If it isn't really so stable, the defect would usually cost less."], "on HSE06": ["Our DFT code then relaxed the perfect cell and three of the defect's structures in HSE06, on the same lattice. The perfect cell's atoms hardly moved. The valence-band top is the perfect cell's highest level, moved by HSE06's step from its k-point to the true top, and the gap of 6.5 eV is HSE06's by our DFT code.", "At each structure's end our DFT code searched for a lower electronic state, with the net spin free. The atoms were held in that search, so it can miss a state that is lower only once they have moved. For the states that count it found none more than 0.03 eV lower.", "With r²SCAN, VASP also relaxed the states that are stable or nearly so in a larger supercell, of 160 atoms whose images lie 12.6 Å apart, and corrected them likewise. That changed their energies by −0.10 eV at +2, −0.05 eV at +1 and −0.04 eV at 0. HSE06 wasn't run in that cell, and its energies at those charges are given the same changes. Any other charge takes the change of the nearest one that was repeated.", "As the Fermi level rises through the gap, the defect's charge goes from +2 to 0. (+2/0) lies 4.47 eV above the valence-band top and 2.07 eV below the conduction-band bottom. It takes more than one electron at once (negative U), and there the charge +1 lies 0.15 eV higher. No negative state was found to be stable in the gap.", "Counting from the valence-band top, the study from r²SCAN's energies, in the same gap, has (+2/0) at 4.46 eV.", "At a charge of +2, it has 6 O at 2.06 Å, where Mg had 6 O at 2.10 Å. At a charge of 0, it has 6 O at 2.29 Å, where Mg had 6 O at 2.10 Å.", "The defect's own relaxation in HSE06 gained 0.02 eV at +2, 0.00 eV at +1 and 0.00 eV at 0.", "The following capture's numbers are only for information, and aren't settled, since one of its two states isn't counted as stable. At a charge of 0 the defect can capture a hole from the valence-band top, which frees 4.32 eV. The atoms then move, by 1.3 amu^½ Å in mass-weighted distance, and give 1.33 eV to phonons, so the emission peaks at 2.98 eV. Of that relaxation, 0.49 eV is the correction for the cell's size, mostly for the ions' polarisation beyond it. The motion and its forces are only those within the cell. By the forces that set off that motion, the phonons' mean energy is 76 meV, and so the Huang–Rhys factor is 18. That makes the band 0.75 eV wide at half its height in the cold, and 0.79 eV at 300 K. The two states' parabolas cross 1.7 eV up, which is the classical barrier to capture without light. Any error in HSE06's gap passes into these energies. This capture is at the level (+1/0), 4.32 eV above the valence-band top and 2.22 eV below the conduction-band bottom. That isn't among the levels above, since the state at a charge of +1 misses being stable by 0.15 eV where it comes nearest. In that state, with one unpaired electron and 31% of the atoms' spin on one Sn, it has 6 O at 2.17 Å, where Mg had 6 O at 2.10 Å.", "HSE06 often makes so wide a gap too narrow, by a few tenths of an eV or, in the widest, by over 2 eV, so levels may lie further from one edge or both than is given, and one just inside the true gap may be missed."], "on DD-RSH-CAM": ["Our DFT code then relaxed the perfect cell and three of the defect's structures in DD-RSH-CAM, on the same lattice. The perfect cell's atoms hardly moved. The valence-band top is the perfect cell's highest level, moved by DD-RSH-CAM's step from its k-point to the true top, and the gap of 8.5 eV is DD-RSH-CAM's by our DFT code. DD-RSH-CAM's share of exact exchange falls from 100% at short range to 33% at long range, which is the inverse of the crystal's electronic permittivity, and is half way between at 0.3 Å.", "At each structure's end our DFT code searched for a lower electronic state, with the net spin free. The atoms were held in that search, so it can miss a state that is lower only once they have moved. For the states that count it found none more than 0.03 eV lower.", "With r²SCAN, VASP also relaxed the states that are stable or nearly so in a larger supercell, of 160 atoms whose images lie 12.6 Å apart, and corrected them likewise. That changed their energies by −0.10 eV at +2, −0.05 eV at +1 and −0.04 eV at 0. DD-RSH-CAM wasn't run in that cell, and its energies at those charges are given the same changes. Any other charge takes the change of the nearest one that was repeated.", "As the Fermi level rises through the gap, the defect's charge goes from +2 to 0. (+2/0) lies 6.06 eV above the valence-band top and 2.47 eV below the conduction-band bottom. It takes more than one electron at once (negative U), and there the charge +1 lies 0.23 eV higher. No negative state was found to be stable in the gap.", "Counting from the valence-band top, the study from r²SCAN's energies, in HSE06's gap of 6.5 eV, has (+2/0) at 4.46 eV. That puts (+2/0) 2.08 eV below HSE06's conduction-band bottom.", "At a charge of 0, it has 6 O at 2.29 Å, where Mg had 6 O at 2.10 Å.", "The defect's own relaxation in DD-RSH-CAM gained 0.06 eV at +2, 0.02 eV at +1 and 0.01 eV at 0.", "The following capture's numbers are only for information, and aren't settled, since one of its two states isn't counted as stable. At a charge of 0 the defect can capture a hole from the valence-band top, which frees 5.83 eV. Of that relaxation, 0.50 eV is the correction for the cell's size, mostly for the ions' polarisation beyond it. The motion and its forces are only those within the cell. By the forces that set off that motion, the phonons' mean energy is 77 meV, and so the Huang–Rhys factor is 19. That makes the band 0.79 eV wide at half its height in the cold, and 0.83 eV at 300 K. The two states' parabolas cross 3.3 eV up, which is the classical barrier to capture without light. Any error in DD-RSH-CAM's gap passes into these energies. This capture is at the level (+1/0), 5.83 eV above the valence-band top and 2.70 eV below the conduction-band bottom. That isn't among the levels above, since the state at a charge of +1 misses being stable by 0.23 eV where it comes nearest. In that state, with one unpaired electron and 31% of the atoms' spin on one Sn, it has 6 O at 2.17 Å, where Mg had 6 O at 2.10 Å.", "In our tests on oxides of Zn, Cd or main-group metals, DD-RSH-CAM's gap was usually wider than the measured one, in nine of them by 0.7 eV on average. So this gap may be too wide, and levels may lie nearer one edge or both than is given."]}, "run_times": ["HSE06 single point, with a search for lower states, in our DFT code (78 atoms): 170 s on 8 vCPUs (AMD EPYC).", "HSE06 relaxation, with a search for lower states, in our DFT code (78 atoms): 87 s on 8 vCPUs (AMD EPYC).", "HSE06 band edges of the host in our DFT code (2 atoms): 5 s on 16 vCPUs (AMD EPYC).", "HSE06 relaxation, with a search for lower states, in our DFT code, 3 runs (78 atoms): 12 to 15 s each on one H200.", "DD-RSH-CAM single point, with a search for lower states, in our DFT code (78 atoms): 275 s on 8 vCPUs (AMD EPYC).", "DD-RSH-CAM relaxation, with a search for lower states, in our DFT code (78 atoms): 150 s on 8 vCPUs (AMD EPYC).", "DD-RSH-CAM band edges of the host in our DFT code (2 atoms): 6 s on 16 vCPUs (AMD EPYC).", "DD-RSH-CAM relaxation, with a search for lower states, in our DFT code, 3 runs (78 atoms): 20 to 35 s each on one H200.", "HSE06 single point, with a search for lower states, in our DFT code (78 atoms): 12 s on one H200.", "DD-RSH-CAM single point, with a search for lower states, in our DFT code (78 atoms): 27 s on one H200.", "HSE06 single point of a reference in our DFT code, 2 runs (2 atoms): 22 to 24 s each on 8 vCPUs (AMD EPYC).", "r²SCAN single point, with a search for lower states, in our DFT code, 3 runs (78 atoms): 33 to 38 s each on 8 vCPUs (AMD EPYC).", "r²SCAN single point of a reference in our DFT code, 2 runs (2 atoms): 3 to 4 s each on 8 vCPUs (AMD EPYC).", "G₀W₀ of the host in our DFT code (2 atoms): 4 s on 32 vCPUs (AMD EPYC).", "G₀W₀ of a doped supercell in our DFT code, 2 runs (78 atoms): 178 to 270 s each on 16 vCPUs (AMD EPYC, Intel Xeon)."]}